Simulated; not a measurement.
{"formula": "AcAg4Cd2", "space_group": "I4/mmm", "property": "plasma frequency and Fermi velocity", "method": {"name": "r²SCAN", "program": "The DFT code and BoltzTraP2 26.3.1", "known_error": "In our tests on 28 metals, its plasma frequencies missed the measured ones by 13% in the median and were mostly too high, most of all in the magnets Fe and FeSn, at 1.7 and 2.6 times the measured."}, "notes": ["BoltzTraP2 interpolated the bands from 876 irreducible k-points. The sums over the Fermi surface are at 300 K, without spin–orbit coupling. The plasma frequency is Drude's, unscreened. All electrons are taken to have one mean free path λ, which isn't calculated. Correlations that make electrons heavier are left out."], "values": {"plasma_frequency_eV": 5.0, "rms_fermi_velocity_1e5_m_per_s": 6.58, "resistivity_times_mean_free_path_1e-16_ohm_m2": 14.1, "lowest_plasma_frequency_eV": 4.86, "highest_plasma_frequency_eV": 5.28, "resistivity_times_mean_free_path_along_best_axis_1e-16_ohm_m2": 12.0, "resistivity_times_mean_free_path_along_worst_axis_1e-16_ohm_m2": 15.4}, "structure": {"cell": {"a": 7.318, "c": 5.668}, "sites": [["Ac", "2a", 0, 0, 0], ["Ag", "8h", 0.3092, 0.3092, 0], ["Cd", "4d", 0, 0.5, 0.25]], "relaxed_in": "r²SCAN", "starting_structure": "a calculated one from the Alexandria database"}, "ground_state": {"method": "r²SCAN", "program": "dft", "energy_above_hull_meV_per_atom": 0, "magnetic_order": "none"}, "notes_on_the_results": {"notes": ["The plasma frequency is 4.86 eV in the ab plane and 5.28 along c, with a root mean square of 5.00. On their own k-mesh, these sums have 0.48 states per eV and atom at the Fermi level.", "The resistivity times λ is 15.4 × 10⁻¹⁶ Ω m² in the ab plane and 12.0 along c, with a harmonic mean of 14.1."]}, "run_times": {"this_property": ["r²SCAN single point with band energies, 2 runs (7 atoms, 7×7×7 k-mesh): 28 s (bands at 59 k-points) and 56 s (bands at 138 k-points) on 4 vCPUs (Intel Xeon).", "r²SCAN single point with band energies, 5 runs (7 atoms, 7×7×7 k-mesh): from 15 s (bands at 320 k-points) to 64 s (bands at 876 k-points) on 16 vCPUs (Intel Xeon), summing to 2.7 min.", "BoltzTraP2, band interpolation and Boltzmann transport, 4 runs (7 atoms, 4 bands): from 8 s (59 irreducible k-points) to 19 s (876 irreducible k-points) on 4 vCPUs (AMD EPYC), summing to 52 s.", "Together these used 52 vCPU-minutes."]}}